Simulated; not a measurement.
{"defect": "a vacancy of O", "place": "9.6 Å from the electrode's outer plane at interface 1, in the amorphous HfO₂", "stack": "amorphous HfO₂ between W(110) electrodes with 6.2 more O per nm²", "series": ["A vacancy of O, in a stack of amorphous HfO₂ between W(110) electrodes with 6.2 more O per nm², by its depth", "A vacancy of O in the middle of the oxide, for amorphous HfO₂ between electrodes, by the electrode"], "model": "The clean cell has 250 atoms and an area of 114 Å², with sides of 10.4 and 11.0 Å. It repeats the electrode and the oxide with no vacuum, so it's a shorted capacitor with two interfaces, whose outer planes of metal are 19.9 Å apart. The electrode is 5 atomic planes of bcc W(110). It has r²SCAN's lattice. The oxide has 7 O atoms beyond its formula for each interface. So thin a glass lies partly in layers along the electrodes. The learned potential PET-MAD melted the oxide and cooled it over 19 ps to its bulk's density, with springs that kept the electrode whole and the layers from mixing. r²SCAN took the lowest of 3 such stacks, tried 28 local disturbances on it (none of the last round lowered it by over 0.06 eV), and relaxed its atoms and period. It is one model, and a real interface has many structures. A barrier comes from a straight line through the oxide's inner potentials, extended towards the metal, though in a glass they can bend. ", "method": "Plane-wave PAW DFT, with waves that fade out about a cutoff of 510 eV and end at 561, a shifted 2×2×1 k-mesh and 0.2 eV of Gaussian smearing, extrapolated to none. The meta-GGA r²SCAN and the screened hybrid HSE06 each relaxed all the atoms, and the meta-GGA LAK is a single point on r²SCAN's structures. Each functional's last run had a search for lower electronic states, and a free spin unless a note says otherwise. A hybrid gives the oxide the widest gap of these, and is the least suited to the metal. The learned potential PET-MAD relaxed 8 starts at this site. r²SCAN relaxed 1 of the resulting forms and the unrelaxed site, and then the lowest with its ions moved as for a higher and a lower charge. HSE06 began from r²SCAN's lowest, from any near rival of another charge, from the unrelaxed site, and with those moves if a level lay near the Fermi level. Before r²SCAN's lowest form was chosen, another learned potential relaxed 64 distortions of the best so far, and r²SCAN relaxed 1 of the new forms that it gave. The lattice is the clean stack's. Every formation energy includes r²SCAN's step to a 4×4×1 mesh, which is −0.00 eV. The oxide's band edges are its bulk's in the same functional, lined up by the potential at its inner atoms. A glass's lie in the tails of its bands. The cell is neutral, so any charge on the defect comes from the electrodes, whose Fermi level sets it. Every value is for this cell's 8.8 × 10¹³ defects per cm², with no correction to a lone defect. Inside the oxide that density favours smaller charges, lowers a positive defect's levels and raises a negative one's. No value has vibrations or temperature.", "known_errors": "Against 10 measured barriers for electrons, in stacks with stoichiometric interfaces, HSE06 was 1.34 eV off on average (42% of their size), mostly too low. That failed our check, as it did no better between like cases than predicting no change. Against 8 measured barriers for electrons, in stacks with oxidised interfaces, HSE06 was 0.80 eV off on average (25% of their size), mostly too low. That failed our check, as it did no better between like cases than predicting no change. A defect's shift of the barrier had the measured sign in 9 of 9 cases in HSE06, as a median over sites, though 7 of those medians were under 0.1 eV. No formation energy or size of a shift was checked. Where this model's barriers differ from a real gate's, a defect inside the oxide can take another charge there, and its energy differs by about its charge times that. In r²SCAN, doubling the cell's area (at one k-point) lowered the formation energies of charged defects inside the oxide by 0.07 to 0.21 eV in HfO₂ (four cases, averaging 3.5% of their mean size) and by 0.4 to 0.5 eV in SiO₂ (three, 23%). It moved two in amorphous Al₂O₃ by −0.1 and +0.7 eV, the second of which had rebuilt the small cell's glass, and two at an interface by up to 0.06 eV. A harder search, from other random starts, agreed within 0.02 eV in 22 of 23 sampled cases, and lowered one O vacancy in a glass by 1.4 eV (23%). Both used only PET-MAD. Further starts from another learned potential lowered 5 of 50 cases by over 0.1 eV, by a median of 0.4 eV (19%) and up to 4.8, and the method says whether this case had those. No search annealed, so a lower form can still be missed, above all in a glass.", "notes": ["It's only metastable here: a relaxation in which the vacancy hopped or its surroundings rebonded gave a lower formation energy, of about 5.29 eV in r²SCAN.", "In LAK the program warned that some Bader basins are unstable, as they can be in a metal, so those atoms' charges are less sure."], "conventions": "A formation energy exchanges atoms with O₂ molecules. Edges and peaks count from the Fermi level, and the near atoms' places from the defect, with z rising through the oxide from interface 1 to 2. The barrier runs from the Fermi level to the oxide's conduction edge, and HSE06's is for its own relaxed stack. The bands' shift fades towards a far electrode because the two are shorted. A peak is one in the density of Kohn–Sham states on the oxide's atoms near the defect, between −5 and +2.8 eV, and isn't a charge transition level. An orbital of both spins that lay wholly on those atoms would count as two states. The defect's charge state counts from the clean site, and is inferred from the count of electrons, the spin and the electrode's gain of Bader electrons, where those agree. Other charge states are given if they were found within 0.7 eV in r²SCAN, or 0.35 in HSE06. The electrode's gain is a tenth to four fifths of the charge, since the oxide's polarisation offsets part of it, and its outer layer can take part. The energy of moving this site's O atom elsewhere is the vacancy's formation energy plus that of the O in its new place, in a separate cell with r²SCAN's structure, so the two don't interact. A negative scavenging energy means that the electrode's interior would take it. An O that is added at the interface often takes another's site and pushes that one along it or into the oxide, so its energy depends on this model's structure.", "the_site_in_the_clean_stack_in_r²SCAN": [{"atom": "O100", "bonds_angstrom": ["Hf 2.07", "Hf 2.08", "Hf 2.13"], "bader_charge": -1.37}], "formation_energy_eV": {"HSE06": 6.53, "LAK": 6.56, "r²SCAN": 6.75}, "inferred_charge_state": {"HSE06": "0", "LAK": "0", "r²SCAN": "0"}, "scavenging_energies_eV": {"between the electrode's inner atoms": {"HSE06": 7.11, "LAK": 7.05, "r²SCAN": 6.82}}, "moving_its_O_to_the_nearer_interface_eV": {"HSE06": 2.78, "LAK": 2.68, "r²SCAN": 2.73}, "agreement_of_the_functionals": {"formation_energy": "the same sign in all, with a spread of 0.22 eV, or 3% of its mean size"}, "relaxed_structure": {"HSE06": {"bonds_angstrom": {"Hf122": {"O99": 2.09, "O81": 2.11, "O187": 2.13, "O192": 2.16, "O226": 2.27, "O142": 2.3}, "Hf156": {"O96": 1.97, "O166": 2.05, "O91": 2.13, "O161": 2.14, "O201": 2.18, "Hf200": 3.48}, "Hf200": {"O132": 2.06, "O197": 2.11, "O192": 2.11, "O183": 2.16, "O213": 2.24, "O152": 2.25, "Hf156": 3.48}}, "distances_across_the_vacancy_angstrom": {"Hf122–Hf200": {"now": 3.44, "clean": 3.38}, "Hf156–Hf200": {"now": 3.48, "clean": 3.55}, "Hf122–Hf156": {"now": 3.91, "clean": 3.86}}, "largest_move_of_a_host_atom_angstrom": {"within 5 Å": 0.16, "beyond": 0.06}, "near_atoms_angstrom": {"Hf156": [0.56, 1.92, -0.08], "Hf200": [-1.15, -0.71, -1.57], "Hf122": [-0.77, -1.22, 1.81], "O192": [-2.12, -1.47, 0.13], "O96": [1.06, 1.62, 1.8], "O132": [0.69, -0.64, -2.49], "O201": [2.37, 1.25, -1.12], "Hf116": [2.42, -0.86, -1.35], "O152": [-2.52, 1.01, -1.1], "O231": [1.78, -2.45, -0.1], "O166": [-1.2, 2.77, 0.52], "O162": [2.98, -0.44, 0.68], "O187": [1.22, -1.47, 2.51], "O81": [-2.12, 0.31, 2.35], "O197": [-0.41, -2.69, -1.7], "O91": [0.18, 2.65, -2.04], "O99": [-0.47, -3.15], "O183": [-1.48, 0.63, -3.23], "O161": [1.83, 3.65, -0.24], "O213": [-2.82, -1.61, -2.76], "O226": [-0.93, -1.19, 4.07], "O142": [-2.4, -2.66, 2.57]}}, "r²SCAN": {"bonds_angstrom": {"Hf122": {"O81": 2.11, "O187": 2.13, "O192": 2.16, "O99": 2.17, "O96": 2.42, "O226": 2.43}, "Hf156": {"O166": 2.04, "O96": 2.06, "O91": 2.07, "O161": 2.11, "O201": 2.17, "Hf200": 3.45}, "Hf200": {"O132": 2.05, "O197": 2.11, "O192": 2.12, "O183": 2.14, "O213": 2.23, "O152": 2.24, "Hf156": 3.45}}, "distances_across_the_vacancy_angstrom": {"Hf122–Hf200": {"now": 3.29, "clean": 3.34}, "Hf156–Hf200": {"now": 3.45, "clean": 3.6}, "Hf122–Hf156": {"now": 3.44, "clean": 3.71}}, "new_bonds_between_host_atoms_angstrom": {"O96–Hf122": 2.42}, "largest_move_of_a_host_atom_angstrom": {"within 5 Å": 0.55, "beyond": 0.21}}}, "electrons": {"HSE06": {"oxide_edges_nearest_the_defect_in_the_clean_stack_eV": {"valence": -4.16}, "those_edges_as_the_layer_of_defects_shifts_them_eV": {"valence": -4.18, "conduction": 1.37}, "peaks_that_it_adds_in_that_gap": [{"eV": -1.36, "state": "filled", "states_on_the_near_atoms": 1.8, "mostly_on": ["Hf156", "Hf200", "Hf122"]}, {"eV": 1.32, "state": "empty", "states_on_the_near_atoms": 2.2, "mostly_on": ["Hf156", "Hf122", "Hf200"]}], "bader_electrons_gained_by_the_electrode": -0.01, "bader_charges": {"Hf122": 2.52, "Hf156": 2.37, "Hf200": 2.17}, "their_changes_from_the_clean_stack": {"Hf122": -0.25, "Hf156": -0.42, "Hf200": -0.58}, "spin_on_the_near_atoms_muB": 0.0, "shift_of_the_oxide's_bands_eV_by_distance_from_that_interface": {"4 Å": 0.0, "6 Å": 0.0, "10 Å": -0.02, "14 Å": -0.02, "16 Å": -0.01}}, "LAK": {"oxide_edges_nearest_the_defect_in_the_clean_stack_eV": {"valence": -3.52}, "those_edges_as_the_layer_of_defects_shifts_them_eV": {"valence": -3.55}, "peaks_that_it_adds_in_that_gap": [{"eV": -1.47, "state": "filled", "states_on_the_near_atoms": 1.8, "mostly_on": ["Hf122", "Hf156", "Hf200"]}, {"eV": 0.88, "state": "empty", "states_on_the_near_atoms": 2.5, "mostly_on": ["Hf122", "Hf156", "Hf200"]}], "bader_electrons_gained_by_the_electrode": 0.01, "bader_charges": {"Hf122": 2.38, "Hf156": 2.44, "Hf200": 2.23}, "their_changes_from_the_clean_stack": {"Hf122": -0.38, "Hf156": -0.36, "Hf200": -0.54}, "spin_on_the_near_atoms_muB": 0.0, "shift_of_the_oxide's_bands_eV_by_distance_from_that_interface": {"4 Å": 0.0, "6 Å": -0.02, "10 Å": -0.03, "14 Å": -0.03, "16 Å": -0.01}}, "r²SCAN": {"oxide_edges_nearest_the_defect_in_the_clean_stack_eV": {"valence": -3.41}, "those_edges_as_the_layer_of_defects_shifts_them_eV": {"valence": -3.43, "conduction": 1.01}, "peaks_that_it_adds_in_that_gap": [{"eV": -1.3, "state": "filled", "states_on_the_near_atoms": 1.7, "mostly_on": ["Hf122", "Hf156", "Hf200"]}, {"eV": 0.81, "state": "empty", "states_on_the_near_atoms": 2.1, "mostly_on": ["Hf122", "Hf156", "Hf200"]}], "bader_electrons_gained_by_the_electrode": 0.02, "bader_charges": {"Hf122": 2.33, "Hf156": 2.38, "Hf200": 2.23}, "their_changes_from_the_clean_stack": {"Hf122": -0.38, "Hf156": -0.36, "Hf200": -0.48}, "spin_on_the_near_atoms_muB": 0.0, "shift_of_the_oxide's_bands_eV_by_distance_from_that_interface": {"4 Å": 0.0, "6 Å": -0.02, "10 Å": -0.03, "14 Å": -0.02, "16 Å": -0.01}}}, "run_times": ["search of the defect's forms with the learned potential PET-MAD, 3 runs (249 to 251 atoms): 229 to 427 s each on 16 vCPUs (AMD EPYC, Intel Xeon).", "relaxation with r²SCAN, 15 runs (250 to 251 atoms): 175 to 1,103 s each on 16 vCPUs (AMD EPYC, Intel Xeon).", "single point with r²SCAN, 8 runs (249 to 251 atoms): 320 to 1,359 s each on 32 vCPUs (AMD EPYC, Intel Xeon).", "relaxation with r²SCAN, 4 runs (249 atoms): 852 to 1,662 s each on 32 vCPUs (AMD EPYC).", "relaxations with a learned potential, and not DFT, 3 runs (249 to 251 atoms): 10 to 18 s each on one shared H100.", "single point with HSE06 (250 atoms): 222 s on one H100.", "relaxation with HSE06, 5 runs (249 to 250 atoms): 52 to 195 s each on one H200.", "single point with HSE06, 4 runs (249 to 251 atoms): 205 to 233 s each on one H200.", "single point with LAK, 4 runs (249 to 251 atoms): 974 to 1,740 s each on 32 vCPUs (AMD EPYC, Intel Xeon).", "survey of an interstitial's places with the learned potential PET-MAD, 2 runs (251 atoms): 118 to 229 s each on 16 vCPUs (AMD EPYC).", "single point with PBEsol, 3 runs (250 to 251 atoms): 487 to 795 s each on 32 vCPUs (AMD EPYC)."]}